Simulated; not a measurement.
{"formula": "MnCl2·2H2O", "space_group": "C2/m", "property": "magnetocrystalline anisotropy and orbital moments", "method": {"name": "r²SCAN with spin–orbit coupling, in the projected form, by second variation", "program": "dft", "known_error": "On insulators with first-row d³ or high-spin d⁵ ions in our tests, it missed the measured anisotropy by up to 0.35 meV per magnetic atom. On eight of those in the DFT code, second variation missed by up to 0.13 meV, which was half of that crystal's measured value, and gave the wrong sign for one with a tiny anisotropy. r²SCAN has no unique form for spins that can tilt. On 60 random magnets with small cells, in the DFT code but with older PAW data and coarser k-meshes, the spin–orbit part in its multicollinear form, which we trust less, differed from the projected form's by a median of 21%, and had the other sign for 6. In the projected form, second variation came within 10% of self-consistent runs for 56 of the 58 of those that had both."}, "notes": ["These values belong to the calculated collinear order, which may well not be the real one, and another order would have others.", "Spin–orbit coupling is added to the collinear state by second variation. In r²SCAN the spin moments within atomic spheres are Mn ±4.19 μB. This calculation leaves out the U, so its moments and gap differ from the ground state's. Without spin–orbit coupling, and on a rough k-mesh, the gap is about 3.8 eV.", "The anisotropy is for 0 K, and includes the dipolar energy. We haven't tested the orbital moments against measurements.", "The remaining notes are on the crystal's structure and ground state.", "In our tests on oxides of divalent Mn or Ni, the gap in r²SCAN with a U was mostly too narrow, by up to 1.8 eV.", "r²SCAN+U+rVV10 can choose the wrong magnetic order, or give one to a crystal that really has none."], "caution": "Some of these results are doubtful; see the notes after them.", "values": {"anisotropy_constant_MJ_per_m3": 0.13, "anisotropy_energy_meV_per_magnetic_atom": 0.096, "easy_axis": "b", "hard_axis": "[0.03 0 1]", "direction_is_clear_of_the_known_error": false, "orbital_moments_μB": {"spins along b": {"Mn": 0.004}, "spins along [1 0 0.14]": {"Mn": 0.003}}}, "structure": {"cell": {"a": 7.232, "b": 8.659, "c": 3.666, "beta": 97.5}, "sites": [["Mn", "2a", 0, 0, 0], ["O", "4g", 0, 0.2457, 0], ["H", "8j", 0.0825, 0.3126, 0.1608], ["Cl", "4i", 0.2478, 0, 0.5517]], "relaxed_in": "r²SCAN+U+rVV10 (U = 1.7 eV on Mn)", "starting_structure": "a measured one from the Crystallography Open Database"}, "ground_state": {"method": "r²SCAN+U+rVV10", "program": "dft", "energy_above_hull_meV_per_atom": 0, "magnetic_order": "antiferromagnetic"}, "notes_on_the_results": {"notes": ["In the calculated order, spins are opposed in all of the Mn–Mn pairs at 3.67 Å. The real crystal's pattern can be another.", "The easiest direction comes out as b. Spins along [1 0 0.14] cost 0.096 meV per magnetic atom more, and along [0.03 0 1], the hardest, 0.179. The barrier between the first two is K = 0.135 MJ/m³. In our tests on insulators semilocal functionals have missed by as much as this K, so which direction is easiest is in some doubt.", "In meV per magnetic atom, the energy along [1 0 0.14] less that along b is made of +0.078 from spin–orbit coupling in second variation and +0.018 from the dipolar fields between the atoms (without a sample's shape). Half the change in each element's spin–orbit energy is Mn +0.057, O −0.006, H +0.000, Cl +0.028. That splits what two elements cause together equally between them, and would add up to the first part if second order were exact.", "Orbital moments are means over a site's atoms, projected on orthogonalised (Löwdin) atomic orbitals, in second variation, and positive where parallel to the atom's spin.", "The dipolar part is summed over the spin density of the run without spin–orbit coupling. It leaves out each atom's field on itself, taking an atom to be all the points that lie nearest to it. With touching spheres as the atoms, it would be +0.001 meV per magnetic atom, in place of +0.018.", "In its projected form, r²SCAN sees the spin density only along the direction that is being tested, so a tilt of the spins away from that direction has no exchange field.", "The finest k-mesh has 360 points, with a smearing of 0.05 eV. The directions are compared by their free energies at that smearing. The PAW data and the cutoff, of 594 eV, are the defaults of the DFT code."]}, "run_times": {"this_property": ["r²SCAN single point (18 atoms, 45 k-points, spin-polarised): 8 s on 4 vCPUs (Intel Xeon).", "NumPy and SciPy, dipolar sum over the spin density: 8 s on 4 vCPUs (Intel Xeon).", "r²SCAN single point with force-theorem magnetic anisotropy, continued from the converged state (18 atoms, 45 k-points, 360-point k-mesh for the non-self-consistent bands, spin-polarised): 91 s on 4 vCPUs (Intel Xeon).", "Together these used 7.1 vCPU-minutes."]}}